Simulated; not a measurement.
{"formula": "MnCu3", "space_group": "I4/mmm", "property": "surface energy and work function", "of": {"face": "(1 0 1)", "termination": "half a plane of Cu, with Cu at 0.82 Å and Mn at 1.63 Å beneath it as cut"}, "method": {"name": "r²SCAN on a slab", "program": "dft", "known_error": "In our r²SCAN tests on four faces of Fe and Ni, work functions were 0.25 to 1.0 eV too low, and Fe's mean surface energy matched measurement; other magnets' are untested."}, "notes": ["The slab was started in the crystal's magnetic order, and no other was tried at the face.", "The surface stress is rough: in our test on one face of a metal, it went from 0.8 to 1.9 N/m with the mesh and the thickness.", "The moments are sizes, for each element's outermost atoms, however deep those lie. Each is within a sphere whose radius is about 0.4 of its atom's shortest bond, so a change in that bond at the face changes the value by that alone.", "The cut leaves half of one plane on each side, and a face that ends in a whole plane can have very different values.", "The cut breaks 40.0 Cu–Cu (2.57 to 2.59 Å) and 26.7 Mn–Cu (2.57 to 2.59 Å) bonds per nm², for the two new faces together.", "The slab is bare and stoichiometric. A learned potential (PET-OMat) chose its cut and starting positions, from which r²SCAN relaxed it. A reconstruction may have been missed, and no other thickness was tried.", "The remaining notes are on the crystal's structure and ground state.", "r²SCAN can give a metal moments that are too large, or that the real one lacks, and can choose the wrong order."], "values": {"surface_energy_J_per_m2": 1.94, "work_function_eV": 4.37, "tensile_surface_stress_averaged_over_directions_N_per_m": 0.7, "outer_atoms_move_out_from_slab_middle_A": {"Cu": -0.18}, "moment_within_spheres_of_topmost_atoms_μB": {"Mn": 3.96}, "their_moment_within_spheres_in_the_crystal_μB": {"Mn": 3.87}}, "structure": {"cell": {"a": 3.641, "c": 7.394}, "sites": [["Mn", "2a", 0, 0, 0], ["Cu", "2b", 0, 0, 0.5], ["Cu", "4d", 0, 0.5, 0.25]], "relaxed_in": "r²SCAN", "starting_structure": "a calculated one from the Alexandria database", "slab": {"atoms": 32, "thickness_A": 13.1, "surface_cell": {"a": 3.64, "b": 8.24, "gamma": 90.0}}}, "ground_state": {"method": "r²SCAN", "program": "dft", "energy_above_hull_meV_per_atom": 12, "magnetic_order": "ferromagnetic"}, "notes_on_the_results": {"notes": ["Another cut of this face gives 1.84 J/m², as the mean of its two sides.", "Another cut of this face gives 1.87 J/m², as the mean of its two sides."]}, "run_times": {"this_property": ["The learned potential PET-OMat, first guess at the structure, which DFT may not use (4 atoms): 12 s on 4 vCPUs (AMD EPYC).", "The learned potential PET-OMat, screening and relaxations of candidate slabs, 3 runs (at most 96 atoms): from 18 s (1 face) to 2.0 min (13 faces) on 16 vCPUs, summing to 2.8 min.", "r²SCAN relaxation in a fixed cell, 5 runs (spin-polarised, cell with vacuum, 4 steps): from 21 s (12 atoms, 100 k-points) to 2.6 min (32 atoms, 48 k-points) on 16 vCPUs (AMD EPYC), summing to 5.8 min.", "r²SCAN single point, 7 runs (spin-polarised): from 26 s (12 atoms, 225 k-points, cell with vacuum) to 3.2 min (32 atoms, 96 k-points, cell with vacuum) on 16 vCPUs (AMD EPYC), summing to 8.7 min.", "r²SCAN single point, 3 runs (4 atoms, spin-polarised): from 55 s (4,050 k-points) to 94 s (4,092 k-points) on 4 vCPUs (AMD EPYC), summing to 3.5 min.", "Together these used 4.9 vCPU-hours.", "These runs were for 5 cuts of its faces together."]}}